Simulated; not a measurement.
{"formula": "La4Y3ScTe8", "space_group": "R-3m", "property": "relaxed structure and formation energy", "method": {"name": "r²SCAN+rVV10", "program": "dft"}, "notes": ["A learned potential took the relaxation's first steps, and DFT finished it. No distortion of lower symmetry was looked for, except any that an order of spins or orbitals brings, so the crystal may be unstable against one.", "The values with spin–orbit coupling rest on a further run, with no atom moved. All the others leave it out.", "The hull is built from a list of measured and predicted phases of these elements, in the same method. Most of those were relaxed by a learned potential and then loosely by DFT, which in a few left the potential's cell as it was.", "In our tests the cohesive energies of 22 transition metals missed by 0.4 eV per atom on average, and a compound carries its elements' errors in proportion.", "The states at the Fermi level are averaged over about 0.1 eV.", "A label such as La1 counts that element's sites, in the structure's order.", "Our list of phases has no other structure of this formula, so none was compared."], "values": {"formation_energy_eV_per_atom": -1.658, "energy_above_hull_meV_per_atom": 25, "cohesive_energy_eV_per_atom": 5.05, "band_gap_eV": 0.0, "states_at_fermi_level_per_eV_per_atom": 0.63, "unenhanced_sommerfeld_coefficient_mJ_per_K2_per_mol_of_atoms": 1.48, "density_g_per_cm3": 6.37, "volume_Å3_per_atom": 30.77, "magnetic_order": "none", "formation_energy_with_spin_orbit_eV_per_atom": -1.65, "band_gap_with_spin_orbit_eV": 0.0, "states_at_fermi_level_with_spin_orbit_per_eV_per_atom": 0.62, "dimensions_of_bonding": 3, "is_polar": false, "nearest_neighbours_Å": {"Sc–Te": 3.0, "Y–Te": 3.06, "La–Te": 3.21}, "neighbours": {"La1": "6 Te at 3.27 Å [LaTe₆ octahedron, angles 86 to 94°]", "La2": "6 Te at 3.21 Å [LaTe₆ octahedron, angles 84 to 96°]", "Y": "6 Te at 3.06 Å [YTe₆ octahedron, angles 86 to 94°]", "Sc": "6 Te at 3.00 Å [ScTe₆ octahedron]", "Te1": "3 Y at 3.06 Å and 3 La at 3.21 Å", "Te2": "1 Sc at 3.00 Å, 2 Y at 3.06 Å and 3 La (2 at 3.21 and 1 at 3.27 Å)"}, "lowest_mixture_of_other_formulas": [{"formula": "LaTe", "space_group": "Fm-3m", "share_of_atoms": 0.5, "formation_energy_eV_per_atom": -1.842, "structure_is_from": "the Materials Project"}, {"formula": "YTe", "space_group": "P6_3/mmc", "share_of_atoms": 0.375, "formation_energy_eV_per_atom": -1.578, "structure_is_by_analogy": true}, {"formula": "ScTe", "space_group": "P6_3/mmc", "share_of_atoms": 0.125, "formation_energy_eV_per_atom": -1.363, "structure_is_from": "the Materials Project"}], "energy_above_that_mixture_meV_per_atom": 25}, "structure": {"cell": {"a": 8.786, "c": 22.096}, "sites": [["La", "3a", 0, 0, 0], ["La", "9e", 0.5, 0, 0], ["Y", "9d", 0.5, 0, 0.5], ["Sc", "3b", 0, 0, 0.5], ["Te", "6c", 0, 0, 0.2442], ["Te", "18h", 0.1632, 0.8368, 0.576]], "relaxed_in": "r²SCAN+rVV10", "before_relaxation": {"source": "a calculated one from the Alexandria database", "space_group": "R-3m", "cell": {"a": 8.85, "c": 22.048}, "sites": [["La", "3a", 0, 0, 0], ["La", "9e", 0.5, 0, 0], ["Y", "9d", 0.5, 0, 0.5], ["Sc", "3b", 0, 0, 0.5], ["Te", "6c", 0, 0, 0.2446], ["Te", "18h", 0.1631, 0.8369, 0.5763]]}}, "notes_on_the_results": {"notes": ["Through its 6 Te, La1 shares edges with 6 La and 6 Y, and corners with 6 Sc. Through its 6 Te, La2 shares edges with 6 La, 4 Y and 2 Sc, and corners with 6 Y. Through its 6 Te, Y shares edges with 6 La, 4 Y and 2 Sc, and corners with 6 La. Through its 6 Te, Sc shares edges with 6 La and 6 Y, and corners with 6 La.", "The formation energy is relative to double hcp La, hcp Y (ferromagnetic in r²SCAN+rVV10, unlike the real metal; the moments lower that metal by about 40 meV per Y atom), hcp Sc (ferromagnetic in r²SCAN+rVV10, unlike the real metal; the moments lower that metal by about 40 meV per Sc atom) and trigonal Te.", "The YTe in the mixture lies 35 meV per atom below a measured form, which is in space group Fm-3m (COD 9008769).", "No lower state came from starting with parallel or opposed spins."], "on_the_method": {"known_error": "On compounds with a large volume per atom in our tests, it missed measured formation enthalpies by 0.06 eV per atom and volumes by 1.7% on average. Its competing phases and elements may have used any of our builds. Put on one zero, their energies agreed within 0.13 meV per atom in nine of ten, but about one magnetic run in fifty ended in another state."}}, "run_times": {"relaxation_and_ground_state": ["The learned potential PET-MAD, first guess at the structure, which DFT may not use (16 atoms): 12 s on 4 vCPUs (AMD EPYC).", "r²SCAN+rVV10 single point, 2 runs (16 atoms): 12 s (4×4×4 k-mesh, light settings) and 18 s (3×3×3 k-mesh, spin-polarised) on 4 vCPUs (Intel Xeon).", "r²SCAN+rVV10 single point, 7 runs: from 10 s (16 atoms, 4×4×4 k-mesh, spin-polarised, light settings) to 48 s (32 atoms, 32 k-points, spin-polarised, light settings) on 16 vCPUs, summing to 2.9 min.", "r²SCAN+rVV10 relaxation (16 atoms, 108 k-points, 5 steps): 13 s on 16 vCPUs (Intel Xeon).", "r²SCAN+rVV10 single point with band energies (16 atoms, 98 k-points, bands at 60 k-points): 24 s on 16 vCPUs (Intel Xeon).", "r²SCAN+rVV10 single point with density of states (16 atoms, 50 k-points, 400-point k-mesh for the density of states): 15 s on 16 vCPUs (Intel Xeon).", "r²SCAN+rVV10+SOC single point with density of states (16 atoms, 50 k-points, 400-point k-mesh for the density of states): 39 s on 16 vCPUs (AMD EPYC).", "Together these used 73 vCPU-minutes."]}}